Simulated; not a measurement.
{"formula": "NaTaO3", "space_group": "Cmcm", "property": "elastic stiffness", "method": {"name": "r²SCAN, from the stresses under small strains with the atoms relaxed, at 0 K", "program": "dft", "known_error": "In our tests of r²SCAN on semiconductors and insulators without moments, the bulk modulus was typically 6% from the measured one (167 crystals), and the shear modulus 4%, mostly too high (57)."}, "notes": ["The values leave out spin–orbit coupling.", "The remaining notes are on the crystal's structure and ground state.", "The gap in r²SCAN is typically 20 to 30% too narrow, by our tests.", "With spin–orbit coupling a gap in r²SCAN is usually too narrow, so it needn't be nearer the real one than the gap without."], "caution": "Some of these results are doubtful; see the notes after them.", "values": {"bulk_modulus_GPa": null, "shear_modulus_GPa": null, "young_modulus_GPa": null, "poisson_ratio": null, "elastically_stable": null, "elastic_constants_GPa": null, "density_g_per_cm3": 7.11}, "measured": ["Measured on NaTaO3 (Pnma): density 7.127 g/cm³ (single crystal).", "Measured on NaTaO3 (perovskite type, Pnma): density 7.119 g/cm³ (X-ray cell volume)."], "structure": {"cell": {"a": 7.722, "b": 7.804, "c": 7.815}, "sites": [["Na", "4c", 0, 0.0034, 0.25], ["Na", "4c", 0, 0.5114, 0.25], ["Ta", "8d", 0.25, 0.25, 0], ["O", "8e", 0.2067, 0, 0], ["O", "8f", 0, 0.2915, 0.0392], ["O", "8g", 0.2097, 0.7436, 0.25]], "relaxed_in": "r²SCAN", "starting_structure": "a calculated one from the Materials Project"}, "ground_state": {"method": "r²SCAN", "program": "dft", "energy_above_hull_meV_per_atom": 0, "magnetic_order": "none"}, "notes_on_the_results": {"notes": ["A strain of about 1% moves atoms by up to 0.27 Å, too far for the stresses to be taken as linear in it, so there are no reliable elastic constants. The crystal is very soft along that motion, or unstable. Atoms of the site O3, counting that element's sites in the structure's order, move furthest, one of them roughly along b, under the strain ε₃ = −1%, ε₆ = +1.5% (x along a and y in the plane of a and b).", "A linear fit to the stresses all the same gives, in GPa, C₁₁ = 349, C₁₂ = 2.9, C₁₃ = 28.7, C₂₂ = 335, C₂₃ = 93.9, C₃₃ = 297, C₄₄ = 94.3, C₅₅ = 91.8, C₆₆ = 27.3 (atoms relaxed under strains of about 1%, x along a and y in the plane of a and b). Hill's mean of those gives a bulk modulus of 137 GPa and a shear modulus of 84.1 GPa. These numbers may be far off, and don't count as results."]}, "run_times": {"this_property": ["r²SCAN relaxation in a fixed cell for the elastic constants, 6 runs (20 atoms, 72 k-points): from 11 s (4 steps) to 17 s (6 steps) on 16 vCPUs, summing to 81 s."]}}